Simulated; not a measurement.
{"series": "on several surfaces: first Hf(OMe)₄ monomer binds at X–H and loses OMe as MeOH; and in this step H₂O replaces the grafted group's OMe with OH, releasing MeOH", "what_changes": "the surface", "about": "These values are gathered from the members' own records, and the series may have further members that aren't given here. A pair of members is compared in the methods that have both. The methods disagree on it if two put it in opposite orders, each by more than any stated margin, and it's otherwise too close to tell if one is within that margin. Signs are counted likewise. A percentage is null where the mean size is within the margin. Agreement between methods doesn't show that they're right.", "quantities": [{"quantity": "the barrier from the lowest earlier minimum on the surface to the saddle, in eV", "methods_and_checks": ["Plane-wave PAW DFT on slabs in the DFT code, with no zero-point terms. A learned potential proposed the structures, r²SCAN+rVV10 converged them, and any other method is a single point on those. This sort of step missed our check against measurements. Against 4 measured apparent activation energies, of silanes with silica's OH and of water with Al–CH₃, with zero-point terms added, r²SCAN+rVV10 was off by 0.27 eV on average (31% of their mean size), and too low in 2. On the same structures the error was 0.26 eV (30%) in HSE06-D3(BJ), 0.28 eV (33%) in rev-vdW-DF2, 0.48 eV (56%) in RPBE. Of 5 differences over 0.3 eV between those cases, r²SCAN+rVV10 had the right sign in 3, and was off by 0.45 eV (55%) on average. One reference was measured in supercritical CO₂, and one is our slope through two measured rates. No barrier of a metal precursor, or on a nitride, was checked. As a rough test of energies, one molecule's ligand exchanges in r²SCAN+rVV10 released this share of a whole cycle's measured heat, which includes the film's condensation: 72% for Al₂O₃. RPBE has no dispersion term, so can put a state that dispersion binds, as it does a large adsorbed molecule, far too high. The methods' agreement is therefore also counted without it."], "members": [{"member": "hydroxylated monoclinic HfO₂(-111), with 2.3 terminal OH and 2.3 bridging OH per nm²", "note": "Its own record lists a doubt. It counts from the gas bound at another site.", "r²SCAN+rVV10": 1.09, "HSE06-D3(BJ)": 1.1, "rev-vdW-DF2": 1.03, "RPBE": 0.94, "ωB97M-V": 1.17}, {"member": "α-cristobalite SiO₂(101) with 4.9 single silanols per nm²", "r²SCAN+rVV10": 0.34, "HSE06-D3(BJ)": 0.35, "rev-vdW-DF2": 0.32, "RPBE": 0.39, "ωB97M-V": 0.41}], "agreement": {"margin": 0.03, "all methods but RPBE": {"on_each_member's_sign": {"agree": 2, "disagree": 0}, "on_each_pair's_order": {"agree": 1, "disagree": 0}}, "all methods": {"on_each_member's_sign": {"agree": 2, "disagree": 0}, "on_each_pair's_order": {"agree": 1, "disagree": 0}}, "HSE06-D3(BJ) against r²SCAN+rVV10": {"on_each_member's_sign": {"agree": 2, "disagree": 0}, "on_each_pair's_order": {"agree": 1, "disagree": 0}, "mean_difference": 0.01, "mean_absolute_difference_as_percent_of_the_mean_size": 1.4, "mean_absolute_difference_in_changes_between_members_as_percent_of_their_mean_size": 0.0}, "rev-vdW-DF2 against r²SCAN+rVV10": {"on_each_member's_sign": {"agree": 2, "disagree": 0}, "on_each_pair's_order": {"agree": 1, "disagree": 0}, "mean_difference": -0.04, "mean_absolute_difference_as_percent_of_the_mean_size": 5.6, "mean_absolute_difference_in_changes_between_members_as_percent_of_their_mean_size": 5.3}, "ωB97M-V against r²SCAN+rVV10": {"on_each_member's_sign": {"agree": 2, "disagree": 0}, "on_each_pair's_order": {"agree": 1, "disagree": 0}, "mean_difference": 0.075, "mean_absolute_difference_as_percent_of_the_mean_size": 10.5, "mean_absolute_difference_in_changes_between_members_as_percent_of_their_mean_size": 1.3}, "RPBE against r²SCAN+rVV10": {"on_each_member's_sign": {"agree": 2, "disagree": 0}, "on_each_pair's_order": {"agree": 1, "disagree": 0}, "mean_difference": -0.05, "mean_absolute_difference_as_percent_of_the_mean_size": 14.0, "mean_absolute_difference_in_changes_between_members_as_percent_of_their_mean_size": 26.7}}}, {"quantity": "the largest rise on the whole way from the reactants to the products, any desorption included, in eV", "methods_and_checks": ["Plane-wave PAW DFT on slabs in the DFT code, with no zero-point terms. A learned potential proposed the structures, r²SCAN+rVV10 converged them, and any other method is a single point on those. This sort of step missed our check against measurements. Against 4 measured apparent activation energies, of silanes with silica's OH and of water with Al–CH₃, with zero-point terms added, r²SCAN+rVV10 was off by 0.27 eV on average (31% of their mean size), and too low in 2. On the same structures the error was 0.26 eV (30%) in HSE06-D3(BJ), 0.28 eV (33%) in rev-vdW-DF2, 0.48 eV (56%) in RPBE. Of 5 differences over 0.3 eV between those cases, r²SCAN+rVV10 had the right sign in 3, and was off by 0.45 eV (55%) on average. One reference was measured in supercritical CO₂, and one is our slope through two measured rates. No barrier of a metal precursor, or on a nitride, was checked. As a rough test of energies, one molecule's ligand exchanges in r²SCAN+rVV10 released this share of a whole cycle's measured heat, which includes the film's condensation: 72% for Al₂O₃. RPBE has no dispersion term, so can put a state that dispersion binds, as it does a large adsorbed molecule, far too high. The methods' agreement is therefore also counted without it."], "members": [{"member": "hydroxylated monoclinic HfO₂(-111), with 2.3 terminal OH and 2.3 bridging OH per nm²", "note": "Its own record lists a doubt. It counts from the gas bound at another site.", "r²SCAN+rVV10": 1.49, "HSE06-D3(BJ)": 1.39, "rev-vdW-DF2": 1.31, "RPBE": 0.94, "ωB97M-V": 1.45}, {"member": "α-cristobalite SiO₂(101) with 4.9 single silanols per nm²", "r²SCAN+rVV10": 0.96, "HSE06-D3(BJ)": 0.83, "rev-vdW-DF2": 0.85, "RPBE": 0.39, "ωB97M-V": 0.92}], "agreement": {"margin": 0.03, "all methods but RPBE": {"on_each_member's_sign": {"agree": 2, "disagree": 0}, "on_each_pair's_order": {"agree": 1, "disagree": 0}}, "all methods": {"on_each_member's_sign": {"agree": 2, "disagree": 0}, "on_each_pair's_order": {"agree": 1, "disagree": 0}}, "HSE06-D3(BJ) against r²SCAN+rVV10": {"on_each_member's_sign": {"agree": 2, "disagree": 0}, "on_each_pair's_order": {"agree": 1, "disagree": 0}, "mean_difference": -0.115, "mean_absolute_difference_as_percent_of_the_mean_size": 9.4, "mean_absolute_difference_in_changes_between_members_as_percent_of_their_mean_size": 5.7}, "rev-vdW-DF2 against r²SCAN+rVV10": {"on_each_member's_sign": {"agree": 2, "disagree": 0}, "on_each_pair's_order": {"agree": 1, "disagree": 0}, "mean_difference": -0.145, "mean_absolute_difference_as_percent_of_the_mean_size": 11.8, "mean_absolute_difference_in_changes_between_members_as_percent_of_their_mean_size": 13.2}, "ωB97M-V against r²SCAN+rVV10": {"on_each_member's_sign": {"agree": 2, "disagree": 0}, "on_each_pair's_order": {"agree": 1, "disagree": 0}, "mean_difference": -0.04, "mean_absolute_difference_as_percent_of_the_mean_size": 3.3, "mean_absolute_difference_in_changes_between_members_as_percent_of_their_mean_size": 0.0}, "RPBE against r²SCAN+rVV10": {"on_each_member's_sign": {"agree": 2, "disagree": 0}, "on_each_pair's_order": {"agree": 1, "disagree": 0}, "mean_difference": -0.56, "mean_absolute_difference_as_percent_of_the_mean_size": 45.7, "mean_absolute_difference_in_changes_between_members_as_percent_of_their_mean_size": 3.8}}}, {"quantity": "the saddle's energy from the gas, in eV", "methods_and_checks": ["Plane-wave PAW DFT on slabs in the DFT code, with no zero-point terms. A learned potential proposed the structures, r²SCAN+rVV10 converged them, and any other method is a single point on those. This sort of step missed our check against measurements. Against 4 measured apparent activation energies, of silanes with silica's OH and of water with Al–CH₃, with zero-point terms added, r²SCAN+rVV10 was off by 0.27 eV on average (31% of their mean size), and too low in 2. On the same structures the error was 0.26 eV (30%) in HSE06-D3(BJ), 0.28 eV (33%) in rev-vdW-DF2, 0.48 eV (56%) in RPBE. Of 5 differences over 0.3 eV between those cases, r²SCAN+rVV10 had the right sign in 3, and was off by 0.45 eV (55%) on average. One reference was measured in supercritical CO₂, and one is our slope through two measured rates. No barrier of a metal precursor, or on a nitride, was checked. As a rough test of energies, one molecule's ligand exchanges in r²SCAN+rVV10 released this share of a whole cycle's measured heat, which includes the film's condensation: 72% for Al₂O₃. RPBE has no dispersion term, so can put a state that dispersion binds, as it does a large adsorbed molecule, far too high. The methods' agreement is therefore also counted without it."], "members": [{"member": "hydroxylated monoclinic HfO₂(-111), with 2.3 terminal OH and 2.3 bridging OH per nm²", "note": "Its own record lists a doubt.", "r²SCAN+rVV10": -0.27, "HSE06-D3(BJ)": -0.15, "rev-vdW-DF2": -0.14, "RPBE": 0.36, "ωB97M-V": -0.16}, {"member": "α-cristobalite SiO₂(101) with 4.9 single silanols per nm²", "r²SCAN+rVV10": -0.59, "HSE06-D3(BJ)": -0.46, "rev-vdW-DF2": -0.5, "RPBE": 0.03, "ωB97M-V": -0.48}], "agreement": {"margin": 0.03, "all methods but RPBE": {"on_each_member's_sign": {"agree": 2, "disagree": 0}, "on_each_pair's_order": {"agree": 1, "disagree": 0}}, "all methods": {"on_each_member's_sign": {"agree": 0, "disagree": 1, "too_close_to_tell": 1}, "on_each_pair's_order": {"agree": 1, "disagree": 0}}, "HSE06-D3(BJ) against r²SCAN+rVV10": {"on_each_member's_sign": {"agree": 2, "disagree": 0}, "on_each_pair's_order": {"agree": 1, "disagree": 0}, "mean_difference": 0.125, "mean_absolute_difference_as_percent_of_the_mean_size": 29.1, "mean_absolute_difference_in_changes_between_members_as_percent_of_their_mean_size": 3.1}, "rev-vdW-DF2 against r²SCAN+rVV10": {"on_each_member's_sign": {"agree": 2, "disagree": 0}, "on_each_pair's_order": {"agree": 1, "disagree": 0}, "mean_difference": 0.11, "mean_absolute_difference_as_percent_of_the_mean_size": 25.6, "mean_absolute_difference_in_changes_between_members_as_percent_of_their_mean_size": 12.5}, "ωB97M-V against r²SCAN+rVV10": {"on_each_member's_sign": {"agree": 2, "disagree": 0}, "on_each_pair's_order": {"agree": 1, "disagree": 0}, "mean_difference": 0.11, "mean_absolute_difference_as_percent_of_the_mean_size": 25.6, "mean_absolute_difference_in_changes_between_members_as_percent_of_their_mean_size": 0.0}, "RPBE against r²SCAN+rVV10": {"on_each_member's_sign": {"agree": 0, "disagree": 1, "too_close_to_tell": 1}, "on_each_pair's_order": {"agree": 1, "disagree": 0}, "mean_difference": 0.625, "mean_absolute_difference_as_percent_of_the_mean_size": 145.3, "mean_absolute_difference_in_changes_between_members_as_percent_of_their_mean_size": 3.1}}}, {"quantity": "the adsorption energy, in eV", "methods_and_checks": ["Plane-wave PAW DFT on slabs in the DFT code, with no zero-point terms. A learned potential proposed the structures, r²SCAN+rVV10 converged them, and any other method is a single point on those. This sort of step missed our check against measurements. Against 4 measured apparent activation energies, of silanes with silica's OH and of water with Al–CH₃, with zero-point terms added, r²SCAN+rVV10 was off by 0.27 eV on average (31% of their mean size), and too low in 2. On the same structures the error was 0.26 eV (30%) in HSE06-D3(BJ), 0.28 eV (33%) in rev-vdW-DF2, 0.48 eV (56%) in RPBE. Of 5 differences over 0.3 eV between those cases, r²SCAN+rVV10 had the right sign in 3, and was off by 0.45 eV (55%) on average. One reference was measured in supercritical CO₂, and one is our slope through two measured rates. No barrier of a metal precursor, or on a nitride, was checked. As a rough test of energies, one molecule's ligand exchanges in r²SCAN+rVV10 released this share of a whole cycle's measured heat, which includes the film's condensation: 72% for Al₂O₃. RPBE has no dispersion term, so can put a state that dispersion binds, as it does a large adsorbed molecule, far too high. The methods' agreement is therefore also counted without it."], "members": [{"member": "hydroxylated monoclinic HfO₂(-111), with 2.3 terminal OH and 2.3 bridging OH per nm²", "note": "Its own record lists a doubt.", "r²SCAN+rVV10": -1.35, "HSE06-D3(BJ)": -1.24, "rev-vdW-DF2": -1.17, "RPBE": -0.59, "ωB97M-V": -1.33}, {"member": "α-cristobalite SiO₂(101) with 4.9 single silanols per nm²", "r²SCAN+rVV10": -0.93, "HSE06-D3(BJ)": -0.81, "rev-vdW-DF2": -0.82, "RPBE": -0.36, "ωB97M-V": -0.89}], "agreement": {"margin": 0.03, "all methods but RPBE": {"on_each_member's_sign": {"agree": 2, "disagree": 0}, "on_each_pair's_order": {"agree": 1, "disagree": 0}}, "all methods": {"on_each_member's_sign": {"agree": 2, "disagree": 0}, "on_each_pair's_order": {"agree": 1, "disagree": 0}}, "HSE06-D3(BJ) against r²SCAN+rVV10": {"on_each_member's_sign": {"agree": 2, "disagree": 0}, "on_each_pair's_order": {"agree": 1, "disagree": 0}, "mean_difference": 0.115, "mean_absolute_difference_as_percent_of_the_mean_size": 10.1, "mean_absolute_difference_in_changes_between_members_as_percent_of_their_mean_size": 2.4}, "rev-vdW-DF2 against r²SCAN+rVV10": {"on_each_member's_sign": {"agree": 2, "disagree": 0}, "on_each_pair's_order": {"agree": 1, "disagree": 0}, "mean_difference": 0.145, "mean_absolute_difference_as_percent_of_the_mean_size": 12.7, "mean_absolute_difference_in_changes_between_members_as_percent_of_their_mean_size": 16.7}, "ωB97M-V against r²SCAN+rVV10": {"on_each_member's_sign": {"agree": 2, "disagree": 0}, "on_each_pair's_order": {"agree": 1, "disagree": 0}, "mean_difference": 0.03, "mean_absolute_difference_as_percent_of_the_mean_size": 2.6, "mean_absolute_difference_in_changes_between_members_as_percent_of_their_mean_size": 4.8}, "RPBE against r²SCAN+rVV10": {"on_each_member's_sign": {"agree": 2, "disagree": 0}, "on_each_pair's_order": {"agree": 1, "disagree": 0}, "mean_difference": 0.665, "mean_absolute_difference_as_percent_of_the_mean_size": 58.3, "mean_absolute_difference_in_changes_between_members_as_percent_of_their_mean_size": 45.2}}}, {"quantity": "the reaction energy, in eV", "methods_and_checks": ["Plane-wave PAW DFT on slabs in the DFT code, with no zero-point terms. A learned potential proposed the structures, r²SCAN+rVV10 converged them, and any other method is a single point on those. This sort of step missed our check against measurements. Against 4 measured apparent activation energies, of silanes with silica's OH and of water with Al–CH₃, with zero-point terms added, r²SCAN+rVV10 was off by 0.27 eV on average (31% of their mean size), and too low in 2. On the same structures the error was 0.26 eV (30%) in HSE06-D3(BJ), 0.28 eV (33%) in rev-vdW-DF2, 0.48 eV (56%) in RPBE. Of 5 differences over 0.3 eV between those cases, r²SCAN+rVV10 had the right sign in 3, and was off by 0.45 eV (55%) on average. One reference was measured in supercritical CO₂, and one is our slope through two measured rates. No barrier of a metal precursor, or on a nitride, was checked. As a rough test of energies, one molecule's ligand exchanges in r²SCAN+rVV10 released this share of a whole cycle's measured heat, which includes the film's condensation: 72% for Al₂O₃. RPBE has no dispersion term, so can put a state that dispersion binds, as it does a large adsorbed molecule, far too high. The methods' agreement is therefore also counted without it."], "members": [{"member": "hydroxylated monoclinic HfO₂(-111), with 2.3 terminal OH and 2.3 bridging OH per nm²", "note": "Its own record lists a doubt.", "r²SCAN+rVV10": 0.14, "HSE06-D3(BJ)": 0.15, "rev-vdW-DF2": 0.14, "RPBE": 0.09, "ωB97M-V": 0.12}, {"member": "α-cristobalite SiO₂(101) with 4.9 single silanols per nm²", "r²SCAN+rVV10": 0.03, "HSE06-D3(BJ)": 0.02, "rev-vdW-DF2": 0.03, "RPBE": -0.08, "ωB97M-V": 0.03}], "agreement": {"margin": 0.03, "all methods but RPBE": {"on_each_member's_sign": {"agree": 1, "disagree": 0, "too_close_to_tell": 1}, "on_each_pair's_order": {"agree": 1, "disagree": 0}}, "all methods": {"on_each_member's_sign": {"agree": 1, "disagree": 0, "too_close_to_tell": 1}, "on_each_pair's_order": {"agree": 1, "disagree": 0}}, "HSE06-D3(BJ) against r²SCAN+rVV10": {"on_each_member's_sign": {"agree": 1, "disagree": 0, "too_close_to_tell": 1}, "on_each_pair's_order": {"agree": 1, "disagree": 0}, "mean_difference": 0.0, "mean_absolute_difference_as_percent_of_the_mean_size": 11.8, "mean_absolute_difference_in_changes_between_members_as_percent_of_their_mean_size": 18.2}, "rev-vdW-DF2 against r²SCAN+rVV10": {"on_each_member's_sign": {"agree": 1, "disagree": 0, "too_close_to_tell": 1}, "on_each_pair's_order": {"agree": 1, "disagree": 0}, "mean_difference": 0.0, "mean_absolute_difference_as_percent_of_the_mean_size": 0.0, "mean_absolute_difference_in_changes_between_members_as_percent_of_their_mean_size": 0.0}, "ωB97M-V against r²SCAN+rVV10": {"on_each_member's_sign": {"agree": 1, "disagree": 0, "too_close_to_tell": 1}, "on_each_pair's_order": {"agree": 1, "disagree": 0}, "mean_difference": -0.01, "mean_absolute_difference_as_percent_of_the_mean_size": 11.8, "mean_absolute_difference_in_changes_between_members_as_percent_of_their_mean_size": 18.2}, "RPBE against r²SCAN+rVV10": {"on_each_member's_sign": {"agree": 1, "disagree": 0, "too_close_to_tell": 1}, "on_each_pair's_order": {"agree": 1, "disagree": 0}, "mean_difference": -0.08, "mean_absolute_difference_as_percent_of_the_mean_size": 94.1, "mean_absolute_difference_in_changes_between_members_as_percent_of_their_mean_size": 54.5}}}]}